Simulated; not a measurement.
{"formula": "MgSiO3", "space_group": "R-3", "property": "point defect", "of": {"defect": "Si vacancy"}, "method": {"name": "HSE06 supercell at one k-point, with the atoms held where r²SCAN left them after a search in PBEsol, and corrected for its size", "program": "VASP 6.6.1, with our DFT code for the band gap and the permittivities, and pydefect 0.10.1 for the correction", "known_error": "This sort of defect wasn't checked systematically, but donors' levels deeper than 0.1 eV were 0.3 eV from measured ones on average, and anion vacancies' 0.5 eV; it binds localised holes less deeply than our study in r²SCAN, by up to 2 eV in the widest gaps."}, "notes": ["Charges from +4 to −4 were calculated, in a supercell of 80 atoms whose images lie 9.5 Å apart. There, at one mean-value k-point, away from Γ, VASP relaxed 76 defect structures with PBEsol, and then, with r²SCAN, the best at each charge that the defect held. A relaxation stops, often at its first step in the second functional, once it is predicted to gain under 4 meV more in the first or 8 meV in the second, and that gain is counted. One that runs out of steps may have up to 50 meV left. The size correction (after Kumagai and Oba) uses a static permittivity of 9.2 to 9.3 by axis.", "Each charge's spin was chosen at a k-point that splits degenerate levels, and in PBEsol unless another came close there, so a higher one may be the true one. Only the nearest neighbours are listed, so longer bonds may be left out.", "The remaining notes are on the crystal's structure and ground state.", "The gap in r²SCAN is typically 20 to 30% too narrow, by our tests."], "caution": "Some of these results are doubtful; see the notes after them.", "values": {"host_band_gap_eV": 8.13, "stable_charges": null, "transition_levels": [{"charges": "0/-2", "above_valence_band_eV": null, "below_conduction_band_eV": null}, {"charges": "-2/-3", "above_valence_band_eV": null, "below_conduction_band_eV": null}, {"charges": "-3/-4", "above_valence_band_eV": 4.07, "below_conduction_band_eV": 4.07}]}, "structure": {"cell": {"a": 4.731, "c": 13.562}, "sites": [["Mg", "6c", 0, 0, 0.1404], ["Si", "6c", 0, 0, 0.3422], ["O", "18f", 0.0113, 0.3807, 0.9264]], "relaxed_in": "r²SCAN", "starting_structure": "a calculated one from the Materials Project"}, "ground_state": {"method": "r²SCAN", "program": "our DFT code", "energy_above_hull_meV_per_atom": 109, "magnetic_order": "none"}, "notes_on_the_results": {"notes": ["VASP then ran HSE06 on five of the defect's structures and on the perfect cell, with the atoms held. Those are the states that were stable in r²SCAN or might become so, and the hybrid hasn't tested any other charge. The valence-band top is the perfect cell's highest level, moved by r²SCAN's step from its k-point to the true top, and the gap of 8.1 eV is HSE06's by our DFT code.", "The study in r²SCAN has these doubts. At a charge of −2 the second hole comes out 2.08 eV less deep than the first, but from plain r²SCAN, which tends to spread such carriers. So that charge may well lie lower, and its energy and levels aren't settled. With the Fermi level at the conduction-band bottom, Mg on Si's site and a distant vacancy of Mg together cost 4.8 eV less, so there this vacancy may turn into such a pair. By this method a hole also traps itself in the perfect crystal, by 0.93 eV, so no more than the rest of its depth binds it to the defect. Whether a charge more positive than −2 is stable isn't known, since that turns on an energy that this method can't give. The hybrid ran only on its structures, so a level beside a charge of −2 isn't settled here either.", "As the Fermi level rises through the gap, the defect's charge seems to go from 0 to −2, then −3, then −4. (0/−2) isn't settled, and came out 3.00 eV above the valence-band top and 5.14 eV below the conduction-band bottom. It takes more than one electron at once (negative U), and there the charge −1 lies 0.14 eV higher. (−2/−3) isn't settled, and came out 3.26 eV above the valence-band top and 4.88 eV below the conduction-band bottom. (−3/−4) lies 4.07 eV above the valence-band top and 4.07 eV below the conduction-band bottom. No positive state was found to be stable in the gap.", "Counting from the valence-band top, the study from r²SCAN's energies, in the same gap, has (0/−1) at 2.39 eV; (−1/−2) at 2.90 eV; (−2/−3) unsettled at 3.00 eV; (−3/−4) at 5.08 eV. That study's energy at a charge of −3 isn't plain r²SCAN's, whose self-interaction tends to spread a carrier. The trapped hole's energy is taken from its orbital, as calculated in the same structure without that carrier. Not all of that study's levels are settled.", "At a charge of −4, its 6 nearest O (at first 1.76 to 1.83 Å away) move about 0.25 Å outwards. At a charge of −3, with one unpaired electron and 67% of the atoms' spin on one O, its 6 nearest O (at first 1.76 to 1.83 Å away) move about 0.25 Å outwards. At a charge of −2, with two unpaired electrons and 64% of the atoms' spin on three O, its 6 nearest O (at first 1.76 to 1.83 Å away) move about 0.2 Å outwards. At a charge of 0, one O atom nearby moves 1.6 Å, into the empty site, and then has 2 O at 1.49 Å.", "At a charge of 0, HSE06 leaves a force of 1.2 eV/Å, net of any in the perfect cell, on an atom, so that state might gain up to some tenths of an eV by relaxing. With self-interaction taken out, the study in r²SCAN traps a hole 5.08 eV from the valence-band top, at a charge of −3. Methods can differ by half an eV or more on such a carrier, even on one structure.", "At a charge of 0 at least one starting structure didn't settle, or rearranged the whole cell, and is left out. At a charge of −2 or above, the vacancy's holes can bond the anions around it in many ways. So further starting structures brought those anions together, or moved one towards the empty site. The most promising new structures, if any, were also relaxed in r²SCAN, and count where it finds them clearly lower. A still lower one isn't ruled out. At a charge of +1, r²SCAN's own state would be stable. It is left out, since this method can't put a further hole's energy on the same footing as the trapped first one's, so the defect may well turn positive.", "HSE06 often makes so wide a gap too narrow, by a few tenths of an eV or, in the widest, by over 2 eV, so levels may lie further from one edge or both than is given, and one just inside the true gap may be missed.", "The remaining notes are on the crystal's structure and ground state.", "The crystal lies 109 meV per atom above another structure of this formula, a measured one (COD 1548551) in space group P2_1/c."]}, "run_times": {"this_property": ["Our DFT code, r²SCAN single point (10 atoms, 100 k-points): 5 s on 4 vCPUs (AMD EPYC).", "Our DFT code, HSE06 single point with band energies (10 atoms, 4×4×4 k-mesh, bands at 1 k-point): 11 s on 16 vCPUs (AMD EPYC).", "Our DFT code, r²SCAN single point with band energies (10 atoms, 6×6×6 k-mesh, bands at 4 k-points): 7 s on 4 vCPUs (AMD EPYC).", "Our DFT code, r²SCAN DFPT Γ-point phonons, permittivity and Born charges with their ground state (10 atoms, 100 k-points, further k-points of its own for the field's response): 11 s on 16 vCPUs (AMD EPYC).", "pydefect, finite-size charge corrections, 85 runs: 2 to 4 s each on 4 vCPUs, summing to 3.2 min.", "Its runs, timed or not, include those on the perfect crystal, and the semilocal search for the defect's structures."]}}